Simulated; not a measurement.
{"formula": "Ba3O", "space_group": "Cmme", "property": "phonon-limited electrical resistivity", "method": {"name": "An attempt at harmonic phonons and their coupling to the electrons by linear response in r²SCAN, without spin–orbit coupling, and then at the Boltzmann equation, whose result our own script scales to the converged plasma energy", "program": "dft", "known_error": "In our tests it gave 0.35 to 1.6 times the measured resistivities of 37 compounds, and typically 0.85 times."}, "notes": ["The DFT code relaxed the crystal again in r²SCAN, where its volume is 3.9% larger and its cell's proportions change by 2%. Linear response gave its harmonic phonons and their coupling to the electrons, on a mesh that stands for a supercell 13 Å wide. The electrons' smearing of 0.4 eV, with which the phonons were calculated, can hide a weak charge-density wave. For the sums over the Fermi surface, the phonons and their coupling were interpolated onto a much denser mesh.", "The second relaxation and the linear response have no dispersion forces.", "The remaining notes are on the crystal's structure and ground state.", "r²SCAN+rVV10 can give a metal moments that are too large, or that the real one lacks, and can choose the wrong order."], "caution": "Some of these results are doubtful; see the notes after them.", "structure": {"cell": {"a": 6.363, "b": 20.355, "c": 6.657}, "sites": [["Ba", "4g", 0, 0.25, 0.2515], ["Ba", "8m", 0, 0.067, 0.7995], ["O", "4a", 0.25, 0, 0]], "relaxed_in": "r²SCAN+rVV10", "starting_structure": "a calculated one, made by putting other elements into a structure from the Materials Project or the Crystallography Open Database and relaxing it with the learned potential PET-OMat"}, "values": {"resistivity_300K_microohm_cm": null}, "ground_state": {"method": "r²SCAN+rVV10", "program": "dft", "energy_above_hull_meV_per_atom": 37, "magnetic_order": "ferromagnetic", "kind_of_order_is_decided_in_this_method": false}, "notes_on_the_results": {"notes": ["No value is given. The ground state has moments, which a run in PBEsol didn't keep, and this calculation is of the crystal without them.", "The run's numbers follow all the same. They may be far off.", "By the Boltzmann equation, phonons give a perfect crystal 53.8 μΩ cm at 300 K, as the inverse of its mean conductivity. It is 66.1 along a, 43.3 along b and 56.9 along c.", "Carriers, in r²SCAN: a plasma energy of 2.08 eV, 1.21 states per eV per atom at the Fermi level, and a root mean square speed of 0.28 × 10⁶ m/s. The plasma energy is a root mean square over directions. It is 1.87 along a, 2.21 along b and 2.15 along c. The density of states is averaged over much less than 0.1 eV, and a mean over that range differs from it.", "Scattering: λ = 0.22, and λ_tr = 0.22 with each collision counted by how much it turns the current. Half of λ_tr comes from phonons under 4.2 meV. The lifetime, by Drude's formula, is 21.0 fs.", "In μΩ cm, the resistivity is 1207 λ_tr over the square of the plasma energy in eV, times 0.98 for how fully 300 K excites the phonons, and times 0.88 for the rest: the current favours the states that scatter least, and the bands change within kT of the Fermi level. With only the temperature and the phonons' excitation changed, as in Ziman's formula, it rises by 0.344% per K at 300 K, and falls to 12.3 μΩ cm at 77 K, where that formula errs high. Half of the resistivity at 77 K comes from phonons under 3.6 meV.", "The mean free path, weighted by the current, is 7.58 nm. A square wire 8 nm wide along b, the best of three directions at right angles, would have 71.4 μΩ cm, if its walls scatter every electron diffusely. Wires in other directions may differ: in our two tests on cubic metals, they gave up to 7% more in NiAl, and about twice as much in ReO₃.", "By Drude's formula, the resistivity is scaled from the plasma energy on the Fermi surface's mesh to the converged one. The mean free path isn't scaled, and its change with the mesh isn't given. With an eighth of the points on the mesh for the Fermi surface, the resistivity comes out 2% higher, and changes by up to 4% along single directions, and the wire's differs by 2%. The full mesh's density of states is within 3% of the converged one. The phonons' own mesh wasn't refined. At q = (0, 1, 0), q = (0, 1, 0.5), q = (0.5, 0.5, 0) and q = (0.5, 0.5, 0.5) in the reciprocal axes of the cell that is given, where a distortion would double the primitive cell, the phonons are merely interpolated, so an instability there could be missed.", "The remaining notes are on the crystal's structure and ground state.", "The magnetic order is undecided, since a rougher run with opposed spins, which are slight within the atomic spheres, ended near or below parallel spins and wasn't followed up."]}, "run_times": {"this_property": ["r²SCAN single point (8 atoms, 24 k-points): 8 s on 4 vCPUs (AMD EPYC).", "r²SCAN relaxation, 2 runs (8 atoms): 11 s (100 k-points, 5 steps) and 13 s (216 k-points, 4 steps) on 16 vCPUs (AMD EPYC).", "r²SCAN DFPT electron–phonon coupling with its ground state, Boltzmann resistivity and Eliashberg equations (8 atoms, 48 k-points, 6-point q-mesh, 1,296-point fine k- and q-mesh): 30 min on 60 vCPUs (Intel Xeon).", "Together these used 31 vCPU-hours."]}}